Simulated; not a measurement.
{"material": "amorphous SiO₂/largely crystalline HfO₂ with an oxide layer of 50% Ba and 50% La, at 3.6×10¹⁴ cations/cm²", "family": "thinner and thicker dipole layers between amorphous silica and largely crystalline hafnia", "design": {"dopant": "La", "codopant": "Ba", "share": 50, "cations": 4}, "added_cations_1e14_per_cm2": {"Ba": 1.81, "La": 1.81}, "method": "Learned potentials made this structure. NEP89 quenched the two films, and PET-MAD relaxed them, and then, with every mass set to 25 u, melted the middle of the stack at 5000 K, held it at 3200 K for 4.5 ps, cooled it to 1400 K in 9 ps and then to 100 K, and relaxed it. r²SCAN at 500 eV (PAW, Γ point, dipole correction) then relaxed it for up to 12 steps, towards 0.12 eV/Å. Atoms tagged 0 stayed where the potentials put them, and those tagged 2 moved as one body. The undoped stacks' and crystalline oxides' values were calculated beforehand in the DFT code, with the same PAW files. A threshold shift is the vacuum step of a blank, which is the same stack with a layer of HfO₂, less this stack's. The blank's layer has as many cations as this one. What HSE06 adds to the blank is taken from a blank with eight. No cell was tested for whether bonds still join the silica to the hafnia.", "check_against_measurements": "At this dose the method failed its check. With La, Al and Y, mean shifts from the blank were 0.165 V off, where predicting no shift gives 0.166, though the three came out in the measured order. From the stack with no layer, which wasn't the check's zero, they were 0.05 V off. The measured values were interpolated or scaled from other doses, and the other elements and quantities are unchecked at this one. No measured shift was compared for Ba. Measured with La alone, in other stacks: −55 mV for each 10¹⁴/cm² (Suarez-Segovia et al., IEEE Electron Device Letters), and −0.35 V from a cap of unknown dose (Sato et al., VLSI Symposium 2008).", "limits": "There is no silicon channel, gate metal or fixed charge, and the layer was put at the interface by hand. The potentials have no explicit long-range electrostatics. PET-MAD's energies favour large dipoles more than r²SCAN's do, so it probably exaggerates differences between layers. The slab's free faces can set its gap. The melt's height is fixed by an assumed volume for each oxide, which the added thickness mostly repeats.", "note": "This is one small glass. Its step scatters from glass to glass by 0.6 to 1.2 V, depending on the layer, so only the mean of many is a prediction. A state's shares are as the DFT code divides it among the atoms, and another division would give other shares.", "zero_of_the_shifts": "The blank only adds HfO₂ to HfO₂, which should shift nothing, yet its vacuum step lies 0.21 ± 0.05 V from that of the stack with no layer, for an unknown cause. So the zero of these shifts is unsure by about that much, and those from the blank were mostly more negative than the measured ones.", "threshold_shift_of_all_cells_V": {"mean": -0.642, "standard_error": 0.069, "cells": 128, "mean_from_the_stack_with_no_layer": -0.429}, "r2SCAN": {"vacuum_step_hafnia_less_silica_eV": -0.977, "slab_gap_eV": 3.998, "highest_filled_state_shares": {"Si": 0.04, "O": 0.93, "Hf": 0.0, "Ba": 0.02, "La": 0.0}, "lowest_empty_state_shares": {"Si": 0.0, "O": 0.41, "Hf": 0.59, "Ba": 0.0, "La": 0.0}, "threshold_shift_V": -0.424, "largest_force_left_eV_per_angstrom": 0.087, "dopants": {"Ba": {"effective_coordination_number": 7.92, "oxygen_bond_angstrom": 2.866, "share_of_its_oxygens_on_Si": 0.94, "share_of_its_oxygens_on_Hf": 0.31}, "La": {"effective_coordination_number": 5.33, "oxygen_bond_angstrom": 2.419, "share_of_its_oxygens_on_Si": 0.83, "share_of_its_oxygens_on_Hf": 0.33}}, "Si_O_Si_bridges": 39, "oxygens_on_one_Si": 18, "O_O_bonds": 0}, "structure_from_the_learned_potentials": {"cell_angstrom": [10.5, 10.5, 28.0], "elements": "Si O O Si Si Si Si O O Si Si O Si O O O O O O Si O O Si O O O O Si O Si O Si O O O O O O Si O O O Si O Si O Si Si O Si O Si Si O O Si O O O O O O O Si O Si O O O O O O O O O Hf Hf Hf O O O Hf O Hf O Hf O Hf Hf Hf O O O Hf O O Hf Hf O O Hf Hf O O O Hf O O Hf O O Hf O O O O O Hf Hf O O Hf O O Hf O O Hf Hf O O O O O O O O O O O Hf O O O Ba O O O O O Ba La La", "tags": "000110000011010101110110011001011111011101001111100011011110010010101010121212222212222122112112112121211122111211212122112212222111211211211122111111111", "positions_angstrom": [[0.76, 0.581, 5.912], [4.452, 4.374, 8.077], [8.65, 3.185, 6.801], [3.421, 3.805, 12.176], [0.315, 5.51, 9.54], [4.683, 7.5, 6.611], [5.706, 1.906, 6.004], [0.191, 9.733, 6.618], [2.17, 0.05, 5.259], [8.631, 1.666, 6.212], [5.929, 7.063, 10.537], [4.298, 6.927, 10.245], [9.533, 9.768, 7.761], [9.05, 0.503, 14.407], [4.379, 6.017, 5.998], [10.478, 2.934, 12.626], [1.183, 1.844, 6.837], [3.745, 0.069, 14.347], [10.26, 5.584, 13.383], [9.048, 0.8, 15.953], [5.341, 3.475, 5.739], [5.529, 10.402, 9.732], [5.362, 5.905, 13.196], [3.704, 10.429, 7.514], [3.813, 7.754, 7.967], [5.701, 0.053, 12.622], [10.162, 7.006, 9.489], [9.352, 4.511, 7.404], [2.787, 3.875, 6.101], [0.512, 4.407, 12.513], [4.206, 8.718, 5.621], [10.217, 5.919, 15.007], [10.309, 9.704, 9.195], [7.662, 0.333, 16.726], [1.861, 3.303, 17.252], [7.878, 0.168, 11.238], [7.197, 1.58, 5.461], [6.359, 8.496, 11.186], [3.581, 3.421, 9.15], [4.347, 7.091, 13.315], [8.646, 0.603, 7.454], [3.637, 4.114, 10.607], [1.56, 3.396, 7.048], [2.054, 3.38, 8.593], [2.99, 7.174, 9.267], [2.126, 4.622, 12.837], [2.158, 10.351, 14.629], [5.376, 0.081, 14.234], [1.964, 8.257, 9.991], [7.62, 7.162, 7.76], [9.89, 1.242, 5.218], [4.726, 0.668, 8.544], [6.379, 10.143, 11.166], [3.268, 2.321, 12.688], [8.622, 8.436, 7.757], [0.284, 8.413, 10.102], [6.917, 6.83, 9.236], [3.926, 1.855, 9.356], [4.646, 4.416, 13.093], [9.582, 4.357, 9.0], [0.354, 4.46, 6.769], [10.338, 8.678, 11.603], [4.675, 0.869, 5.284], [4.265, 4.461, 6.453], [1.776, 1.128, 15.595], [3.661, 10.243, 5.889], [1.904, 5.931, 9.005], [8.454, 5.859, 7.175], [1.336, 10.301, 13.275], [5.608, 1.663, 7.621], [6.277, 6.059, 11.788], [6.298, 7.531, 6.873], [2.01, 8.94, 15.396], [6.565, 1.566, 22.779], [7.366, 8.881, 18.641], [5.127, 1.565, 21.254], [3.66, 10.418, 18.715], [10.382, 5.061, 21.249], [6.239, 10.314, 20.967], [9.01, 5.06, 22.718], [3.713, 6.821, 20.774], [10.377, 1.565, 21.251], [1.067, 5.27, 15.611], [5.125, 8.567, 21.259], [3.711, 10.318, 20.771], [7.712, 10.314, 22.352], [8.972, 3.305, 20.766], [3.939, 6.63, 18.633], [7.715, 6.813, 22.352], [7.716, 3.31, 22.35], [1.9, 9.958, 17.873], [2.237, 7.129, 17.577], [3.754, 8.57, 22.731], [1.097, 5.244, 17.637], [7.545, 1.666, 18.845], [8.965, 6.815, 20.767], [6.08, 1.743, 17.236], [8.719, 10.439, 18.692], [1.313, 8.566, 22.779], [10.266, 4.558, 18.973], [2.462, 6.815, 22.356], [8.656, 3.347, 18.481], [6.248, 3.314, 20.958], [10.146, 1.505, 19.095], [10.28, 7.556, 15.071], [3.534, 3.334, 18.68], [0.999, 3.313, 20.959], [6.571, 5.061, 22.779], [1.028, 1.418, 17.532], [2.547, 5.097, 18.975], [2.451, 1.601, 18.966], [2.464, 3.313, 22.353], [5.682, 1.478, 15.057], [10.037, 10.258, 16.878], [0.992, 6.815, 20.966], [4.622, 8.555, 19.05], [0.99, 10.316, 20.965], [8.596, 7.17, 18.607], [2.46, 10.316, 22.355], [9.006, 8.565, 22.722], [7.825, 5.321, 18.411], [6.089, 8.653, 16.956], [3.755, 1.566, 22.728], [3.72, 3.312, 20.77], [7.06, 5.445, 16.351], [6.24, 6.816, 20.968], [1.319, 5.062, 22.779], [10.376, 8.566, 21.252], [5.131, 5.062, 21.255], [10.21, 6.774, 17.537], [6.385, 5.772, 14.468], [10.006, 8.742, 19.072], [8.962, 10.316, 20.765], [4.977, 4.97, 19.157], [4.937, 1.626, 19.086], [6.566, 8.564, 22.782], [6.079, 9.278, 14.967], [7.718, 7.413, 16.651], [1.313, 1.568, 22.78], [4.977, 10.401, 17.196], [0.809, 8.433, 16.917], [0.481, 5.021, 11.025], [3.759, 5.064, 22.724], [9.005, 1.56, 22.724], [1.955, 7.588, 13.048], [5.256, 6.815, 17.052], [4.559, 3.104, 16.955], [9.605, 2.196, 16.679], [8.872, 5.243, 15.587], [7.21, 3.435, 16.93], [8.049, 8.067, 13.534], [3.466, 2.728, 14.927], [9.975, 0.725, 12.253]]}, "structure_after_r2SCAN": {"cell_angstrom": [10.5, 10.5, 28.0], "elements": "Si O O Si Si Si Si O O Si Si O Si O O O O O O Si O O Si O O O O Si O Si O Si O O O O O O Si O O O Si O Si O Si Si O Si O Si Si O O Si O O O O O O O Si O Si O O O O O O O O O Hf Hf Hf O O O Hf O Hf O Hf O Hf Hf Hf O O O Hf O O Hf Hf O O Hf Hf O O O Hf O O Hf O O Hf O O O O O Hf Hf O O Hf O O Hf O O Hf Hf O O O O O O O O O O O Hf O O O Ba O O O O O Ba La La", "tags": "000110000011010101110110011001011111011101001111100011011110010010101010121212222212222122112112112121211122111211212122112212222111211211211122111111111", "positions_angstrom": [[0.76, 0.581, 5.912], [4.452, 4.374, 8.077], [8.65, 3.185, 6.801], [3.477, 3.635, 12.092], [0.349, 5.486, 9.456], [4.683, 7.5, 6.611], [5.706, 1.906, 6.004], [0.191, 9.733, 6.618], [2.17, 0.05, 5.259], [8.631, 1.666, 6.212], [5.892, 6.949, 10.477], [4.258, 6.838, 10.204], [9.533, 9.768, 7.761], [9.15, 0.189, 14.171], [4.379, 6.017, 5.998], [10.505, 2.768, 12.241], [1.183, 1.844, 6.837], [3.833, -0.139, 14.21], [10.237, 5.326, 13.216], [9.149, 0.502, 15.716], [5.341, 3.475, 5.739], [5.532, 10.337, 9.664], [5.413, 5.708, 13.101], [3.704, 10.429, 7.514], [3.813, 7.754, 7.967], [5.767, -0.048, 12.489], [10.154, 6.958, 9.38], [9.352, 4.511, 7.404], [2.787, 3.875, 6.101], [0.562, 4.23, 12.326], [4.206, 8.718, 5.621], [10.271, 5.643, 14.837], [10.327, 9.682, 9.19], [7.768, 0.034, 16.494], [1.971, 3.016, 17.004], [7.929, -0.024, 11.038], [7.197, 1.58, 5.461], [6.313, 8.375, 11.117], [3.59, 3.409, 9.129], [4.374, 6.866, 13.265], [8.646, 0.603, 7.454], [3.664, 4.113, 10.568], [1.56, 3.396, 7.048], [2.054, 3.38, 8.593], [2.975, 7.131, 9.216], [2.15, 4.359, 12.782], [2.231, 10.117, 14.359], [5.462, -0.142, 14.086], [1.943, 8.193, 9.956], [7.62, 7.162, 7.76], [9.89, 1.242, 5.218], [4.726, 0.668, 8.544], [6.413, 10.014, 11.051], [3.381, 2.118, 12.494], [8.622, 8.436, 7.757], [0.271, 8.333, 10.04], [6.907, 6.758, 9.195], [3.927, 1.846, 9.35], [4.693, 4.22, 13.027], [9.582, 4.357, 9.0], [0.354, 4.46, 6.769], [10.272, 8.494, 11.533], [4.675, 0.869, 5.284], [4.265, 4.461, 6.453], [1.799, 0.873, 15.33], [3.661, 10.243, 5.889], [1.903, 5.919, 8.852], [8.454, 5.859, 7.175], [1.487, 10.101, 12.96], [5.608, 1.663, 7.621], [6.264, 5.893, 11.662], [6.298, 7.531, 6.873], [2.039, 8.706, 15.112], [6.679, 1.282, 22.52], [7.473, 8.603, 18.428], [5.241, 1.28, 20.995], [3.768, 10.138, 18.464], [10.496, 4.776, 20.99], [6.353, 10.029, 20.708], [9.124, 4.775, 22.459], [3.827, 6.536, 20.515], [10.491, 1.28, 20.992], [1.145, 4.992, 15.378], [5.238, 8.282, 21.0], [3.825, 10.034, 20.512], [7.826, 10.029, 22.093], [9.085, 3.02, 20.507], [4.038, 6.346, 18.378], [7.829, 6.528, 22.093], [7.83, 3.025, 22.091], [2.02, 9.681, 17.605], [2.36, 6.837, 17.295], [3.868, 8.286, 22.472], [1.205, 4.959, 17.396], [7.661, 1.379, 18.606], [9.079, 6.53, 20.508], [6.19, 1.477, 17.003], [8.821, 10.151, 18.446], [1.427, 8.281, 22.52], [10.378, 4.265, 18.722], [2.576, 6.53, 22.097], [8.76, 3.063, 18.242], [6.362, 3.029, 20.699], [10.259, 1.218, 18.848], [10.356, 7.277, 14.887], [3.629, 3.054, 18.438], [1.113, 3.028, 20.7], [6.685, 4.776, 22.52], [1.128, 1.125, 17.294], [2.65, 4.818, 18.738], [2.561, 1.311, 18.715], [2.578, 3.028, 22.094], [5.799, 1.238, 14.898], [10.14, 9.967, 16.635], [1.105, 6.53, 20.707], [4.734, 8.267, 18.782], [1.103, 10.031, 20.706], [8.707, 6.888, 18.364], [2.574, 10.031, 22.096], [9.12, 8.28, 22.463], [7.924, 5.048, 18.212], [6.191, 8.373, 16.741], [3.869, 1.281, 22.469], [3.834, 3.027, 20.511], [7.134, 5.169, 16.169], [6.354, 6.531, 20.709], [1.432, 4.778, 22.52], [10.49, 8.281, 20.992], [5.245, 4.778, 20.996], [10.331, 6.487, 17.319], [6.516, 5.563, 14.286], [10.127, 8.465, 18.817], [9.076, 10.031, 20.506], [5.084, 4.688, 18.895], [5.041, 1.35, 18.84], [6.68, 8.279, 22.523], [6.162, 9.028, 14.758], [7.823, 7.144, 16.439], [1.427, 1.284, 22.521], [5.09, 10.125, 16.968], [0.916, 8.152, 16.678], [0.673, 5.054, 10.932], [3.873, 4.779, 22.465], [9.119, 1.275, 22.466], [2.005, 7.315, 12.854], [5.371, 6.52, 16.814], [4.675, 2.859, 16.73], [9.697, 1.901, 16.433], [8.97, 4.938, 15.465], [7.315, 3.159, 16.717], [8.192, 7.858, 13.331], [3.505, 2.483, 14.76], [10.038, 0.532, 12.021]]}, "run_times": ["melt and quench of 2 cells with the learned potential PET-MAD, 64 runs (153 atoms): 1,863 to 4,908 s each on 4 vCPUs (AMD EPYC, Intel Xeon).", "r²SCAN relaxation, 128 runs (153 atoms): 119 to 816 s each on 16 vCPUs (AMD EPYC, Intel Xeon).", "HSE06 single point, 4 runs (153 atoms): 329 to 444 s each on 16 vCPUs (AMD EPYC)."]}